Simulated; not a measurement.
{"formula": "CdSiAsP", "space_group": "I2_12_12_1", "property": "point defect", "of": {"defect": "O on P's site"}, "method": {"name": "HSE06 supercell at one k-point, with the atoms held where r²SCAN left them after a search in PBEsol, and corrected for its size", "program": "VASP 6.6.1, with our DFT code for the band gap and the permittivities, and pydefect 0.10.1 for the correction", "known_error": "Twenty donors' levels were 0.13 eV from measured ones on average, but the eight deeper than 0.1 eV were 0.3 off and the worst 1.2."}, "notes": ["Charges from +1 to −1 were calculated, in a supercell of 48 atoms whose images lie 10.7 Å apart. There, at one mean-value k-point, away from Γ, VASP relaxed nine defect structures with PBEsol, and then, with r²SCAN, the best at each charge that the defect held. A relaxation stops, often at its first step in the second functional, once it is predicted to gain under 4 meV more in the first or 8 meV in the second, and that gain is counted. One that runs out of steps may have up to 50 meV left. The size correction (after Kumagai and Oba) uses a static permittivity of 12.6 to 13.2 by axis.", "Only the nearest neighbours are listed, so longer bonds may be left out.", "The remaining notes are on the crystal's structure and ground state.", "The gap in r²SCAN is typically 20 to 30% too narrow, by our tests."], "values": {"host_band_gap_eV": 1.85, "stable_charges": [1, -1], "transition_levels": [{"charges": "+1/-1", "above_valence_band_eV": 1.44, "below_conduction_band_eV": 0.41}]}, "structure": {"cell": {"a": 5.766, "b": 5.846, "c": 10.705}, "sites": [["Cd", "4c", 0, 0.25, 0.1173], ["Si", "4c", 0, 0.25, 0.6208], ["As", "4a", 0.2884, 0, 0.25], ["P", "4b", 0.25, 0.5485, 0]], "relaxed_in": "r²SCAN", "starting_structure": "a calculated one, made by putting other elements into a structure from the Materials Project or the Crystallography Open Database and relaxing it with the learned potential PET-OMat"}, "ground_state": {"method": "r²SCAN", "program": "our DFT code", "energy_above_hull_meV_per_atom": 6, "magnetic_order": "none"}, "notes_on_the_results": {"notes": ["VASP then ran HSE06 on three of the defect's structures and on the perfect cell, with the atoms held. Those are the states that were stable in r²SCAN or might become so, and the hybrid hasn't tested any other charge. The valence-band top is the perfect cell's highest level, moved by r²SCAN's step from its k-point to the true top, and the gap of 1.8 eV is HSE06's by our DFT code.", "As the Fermi level rises through the gap, the defect's charge goes from +1 to −1. (+1/−1) lies 1.44 eV above the valence-band top and 0.41 eV below the conduction-band bottom. It takes more than one electron at once (negative U), and there the charge 0 lies 0.15 eV higher.", "Counting from the valence-band top, the study from r²SCAN's energies, in the same gap, has (+1/−1) at 1.35 eV.", "At a charge of +1, it has 2 Si at 1.70 Å, where P had 2 Si at 2.27 Å and 2 Cd at 2.59 Å (of which 2 Cd are now 3.57 to 3.60 Å away), and lies 0.7 Å off the site. At a charge of −1, it has 2 Si at 1.65 to 1.71 Å, where P had 2 Si at 2.27 Å and 2 Cd at 2.59 Å (of which 2 Cd are now 3.18 to 3.51 Å away), and lies 1.0 Å off the site, and one Si atom has moved 0.9 Å towards the defect's site."]}, "run_times": {"this_property": ["Our DFT code, r²SCAN single point (8 atoms, 72 k-points): 8 s on 4 vCPUs (AMD EPYC).", "Our DFT code, HSE06 single point with band energies (8 atoms, 75 k-points, bands at 5 k-points): 75 s on 16 vCPUs (AMD EPYC).", "Our DFT code, r²SCAN single point with band energies (8 atoms, 5×5×5 k-mesh, bands at 4 k-points): 13 s on 4 vCPUs (AMD EPYC).", "Our DFT code, r²SCAN DFPT Γ-point phonons, permittivity and Born charges with their ground state (8 atoms, 128 k-points, further k-points of its own for the field's response): 43 s on 16 vCPUs (AMD EPYC).", "pydefect, finite-size charge corrections, 10 runs: 2 to 3 s each on 4 vCPUs, summing to 25 s.", "Its runs, timed or not, include those on the perfect crystal, and the semilocal search for the defect's structures."]}}